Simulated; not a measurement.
{"formula": "Sr6YGa(BO3)6", "space_group": "R-3", "property": "electronic permittivity and Born charges", "method": {"name": "HSE06 perturbation theory, with the ions held, on the structure from r²SCAN", "program": "dft", "known_error": "In our tests of HSE06 on 19 crystals without moments, the electronic permittivity was typically 2% from the measured one, and at worst 35% too low."}, "notes": ["The indices and the reflectance, at normal incidence, hold well below the gap and above the vibrations, and the polarisability is by Clausius and Mossotti's relation. A single permittivity is a mean over directions, and the single index and the reflectance follow from the mean electronic permittivity. The principal indices are listed lowest first, and the birefringence is their spread.", "Tensors have x along a and y in the plane of a and b, and a Born tensor is that of the atom at its site's listed position, with a row for each direction of the field. An element's sites are numbered in the structure's order.", "The structure's stability wasn't tested in HSE06.", "The remaining notes are on the crystal's structure and ground state.", "The gap in r²SCAN is typically 20 to 30% too narrow, by our tests."], "structure": {"cell": {"a": 12.189, "c": 9.134}, "sites": [["Sr", "18f", 0.0422, 0.4715, 0.305], ["Y", "3a", 0, 0, 0], ["Ga", "3b", 0, 0, 0.5], ["B", "18f", 0.057, 0.1919, 0.2419], ["O", "18f", 0.0071, 0.2629, 0.1913], ["O", "18f", 0.0323, 0.8714, 0.1511], ["O", "18f", 0.0433, 0.1563, 0.388]], "relaxed_in": "r²SCAN", "starting_structure": "a calculated one from the Materials Cloud three-dimensional crystals database, as copied in the data set Massive Atomic Diversity"}, "values": {"electronic_permittivity": 2.96, "refractive_index": 1.72, "principal_refractive_indices": [1.713, 1.713, 1.733], "birefringence": 0.02, "reflectance_below_the_gap": 0.07, "electronic_polarisability_Å3_per_formula_unit": 36.9, "electronic_permittivity_tensor": [[2.93, 0, 0], [0, 2.93, 0], [0, 0, 3.0]], "born_charges_e": [{"site": "Sr", "mean": 2.51, "tensor": [[2.58, 0.19, 0.07], [0.18, 2.58, 0.06], [0.11, -0.03, 2.38]]}, {"site": "Y", "mean": 3.71, "tensor": [[3.45, -0.22, 0], [0.22, 3.45, 0], [0, 0, 4.24]]}, {"site": "Ga", "mean": 3.33, "tensor": [[3.21, -0.07, 0], [0.07, 3.21, 0], [0, 0, 3.56]]}, {"site": "B", "mean": 2.03, "tensor": [[2.11, -0.78, -0.14], [-0.91, 1.37, -0.5], [-0.31, -0.38, 2.62]]}, {"site": "O1", "mean": -1.87, "tensor": [[-2.07, 0.42, -0.22], [0.57, -1.88, 0.28], [-0.21, 0.23, -1.66]]}, {"site": "O2", "mean": -1.94, "tensor": [[-2.01, -0.04, -0.39], [-0.11, -1.75, -0.09], [-0.46, -0.05, -2.07]]}, {"site": "O3", "mean": -1.91, "tensor": [[-1.55, 0.11, -0.11], [0.07, -1.6, 0.5], [-0.05, 0.43, -2.58]]}]}, "ground_state": {"method": "r²SCAN", "program": "dft", "energy_above_hull_meV_per_atom": 0, "magnetic_order": "none"}, "run_times": {"this_property": ["HSE06 single point (32 atoms, 2×2×2 k-mesh): 12 s on 16 vCPUs (AMD EPYC).", "HSE06 DFPT permittivity and Born charges with their ground state (32 atoms, 2×2×2 k-mesh): 5.4 min on 16 vCPUs (AMD EPYC).", "Together these used 90 vCPU-minutes."]}}